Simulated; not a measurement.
{"formula": "Cs3GaS3", "space_group": "C2/m", "property": "refractive index and optical absorption", "method": {"name": "r²SCAN+rVV10 by independent particles, moved to HSE06's gap, without excitons, local fields, phonons or spin–orbit coupling", "program": "dft", "known_error": "In our tests on 54 crystals with direct gaps over 1.2 eV, it missed the refractive index measured below the gap by 3% on average, while Abbe numbers were about a quarter too high, and absorption near the edge was often only half the measured."}, "notes": ["The onsets share the error of HSE06's gap. In our tests on 150 semiconductors to which it gave 1 to 4 eV, HSE06 missed the measured gap by 0.3 eV on average, and was up to about 1 eV too narrow in ionic ones.", "The remaining notes are on the crystal's structure and ground state.", "The gap in r²SCAN+rVV10 is typically 20 to 30% too narrow, by our tests."], "structure": {"cell": {"a": 9.095, "b": 13.268, "c": 8.226, "beta": 105.31}, "sites": [["Cs", "4g", 0, 0.175, 0], ["Cs", "4h", 0, 0.2643, 0.5], ["Cs", "4i", 0.3847, 0, 0.1536], ["Ga", "4i", 0.159, 0, 0.6518], ["S", "4i", 0.1027, 0, 0.3556], ["S", "8j", 0.218, 0.3611, 0.2245]], "relaxed_in": "r²SCAN+rVV10", "starting_structure": "a calculated one, made by putting other elements into a structure from the Materials Project or the Crystallography Open Database and relaxing it with the learned potential PET-OMat"}, "values": {"refractive_index_at_long_wavelengths": 1.96, "electronic_permittivity": 3.82, "refractive_index_at_589_nm": 2.02, "refractive_index_at_589_nm_by_polarisation": {"at 32° from c": 1.97, "along b": 2.02, "at 48° from a": 2.06}, "birefringence_at_long_wavelengths": 0.074, "birefringence_at_589_nm": 0.088, "abbe_number": 20, "onset_of_direct_absorption_at_1_per_μm_eV": 4.08, "onset_above_band_gap_eV": 0.32, "onset_of_direct_absorption_at_10_per_μm_eV": 4.35, "direct_absorption_at_589_nm_per_μm": 0, "efficiency_of_an_ideal_solar_cell_0.5_μm_thick_by_direct_absorption_percent": 0.0}, "ground_state": {"method": "r²SCAN+rVV10", "program": "dft", "energy_above_hull_meV_per_atom": 0, "magnetic_order": "none"}, "notes_on_the_results": {"notes": ["Every transition is moved up by 0.62 eV, which makes the least direct gap 3.76 eV, as in HSE06. That is also its band gap.", "The transition across r²SCAN+rVV10's least direct gap, at Γ, is forbidden or nearly so: its Kane energy 2|p|²/m is under 0.01 eV. The first transition at that point whose mean Kane energy is 1 eV or more lies 0.29 eV higher.", "Direct absorption that is under 1 per μm, but can still matter in a thick piece, begins at the least direct gap of 3.76 eV.", "Some polarisation reaches 1 per μm at 4.07 eV, and at 4.21 eV all of them do, a spread of 0.14 eV. The first polarisation lies at 32° from a and the last at 24° from c, 83° apart.", "Up to 11 eV, the mean ε₂, smoothed by 0.1 eV, has a peak of 6.4 at 6.8 eV."]}, "run_times": {"this_property": ["HSE06 single point with band energies (14 atoms, 18 k-points, bands at 6 k-points): 24 s on 16 vCPUs (AMD EPYC).", "r²SCAN+rVV10 single point with independent-particle optics (14 atoms, 36 k-points, 18-point k-mesh for the optics, 140 bands, k·p interpolation between the k-points): 2.2 min on 4 vCPUs (Intel Xeon).", "r²SCAN+rVV10 single point with independent-particle optics (14 atoms, 36 k-points, 1 k-point for the optics, 34 empty bands): 62 s on 4 vCPUs (Intel Xeon).", "Together these used 19 vCPU-minutes."]}}